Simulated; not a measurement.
{"material": "amorphous Ge₁₅Se₈₅", "family": "infrared chalcogenide glasses", "design": {"base": "Se", "second": "Ge", "second_percent": 15, "third": null, "third_percent": 0, "fourth": null, "fourth_percent": 0}, "nominal_atomic_percent": {"Ge": 15.0, "Se": 85.0}, "method": "One cell of this glass, which learned potentials quenched from the melt and DFT then relaxed. One cell's values scatter about the glass's. The melts were cooled under a load, which was chosen to bring six trial glasses near their measured densities. So fast a quench leaves more disorder than a real glass has, and the composition may really crystallise or unmix. VASP then calculated the cells in r²SCAN+rVV10 at one k-point, without spin. A cell counts as relaxed if no force is over 0.15 eV/Å. A learned potential proposes how the ions follow a strain or a field, and directions in which it slides are pinned. That can leave one cell's modulus a fifth too high. The moduli are Voigt's averages, an upper bound. Neighbours are counted within 0.4 Å of the sum of their covalent radii but not across four-membered rings, and their means are over the atoms. The mean bond length averages each kind of bond's median. The formation energy is from the elements' crystals and molecules, whose runs had their own cutoff and k-meshes, with no correction. The electrons' responses are plain r²SCAN's. The spectrum is of independent electrons on a finer mesh, with the empty bands raised by HSE06's shift. Tauc's line is fitted where α is 100,000 to 400,000 per cm. The index is at 1550 nm, from that spectrum alone. The index leaves out the defects' absorption, below the Tauc gap or under 0.25 eV in r²SCAN. A nearly gapless cell's index can be a fifth from the others'.", "check_against_measurements": {"summary": "Against measurements on chalcogenide films and glasses, this method's mean error, and its root-mean-square error in a change, were: density 3% low and 4% (32 cases, and 1 with no value); Young's modulus 14% low and 20% (32 cases); index 7% high and 11% (18 cases); dielectric constant κ 4% high and 24% (8 cases, and 2 with no value); Tauc gap 22% low and 29% (27 cases). Over amorphous materials of all sorts, they were 1% high and 2% for 50 bond lengths, and 1% high and 13% for 53 coordination numbers. Between like materials the Tauc gap did no better than predicting no change. There were too few cases to judge dielectric constant κ. No formation energy or thermal conductivity was compared.", "properties": {"density": {"bar": "met", "least_change_taken_as_resolved": "10%"}, "Young's modulus": {"bar": "missed, with an error in a change of 20%, against a bar of 13% and 44% for predicting no change", "least_change_taken_as_resolved": "22%"}, "refractive index": {"bar": "missed, with an error in a change of 11%, against a bar of 3.5% and 22% for predicting no change", "least_change_taken_as_resolved": "13%"}, "mean bond length": {"bar": "missed, with an error in a change of 2.7% among films, against a bar of 2% and 22% for predicting no change", "least_change_taken_as_resolved": "4%"}, "mean coordination number": {"bar": "missed, with an error in a change of 13% (15% among films), against a bar of 10% and 69% for predicting no change", "least_change_taken_as_resolved": "17%"}}, "failed": {"Tauc gap, between like materials": "an error in a change of 29%, against a bar of 9% and 24% for predicting no change"}}, "atoms_in_the_cell": {"Ge": 15, "Se": 85}, "density_g_per_cm3": 4.142, "youngs_modulus_gpa": 11.857, "mean_coordination": 2.3, "mean_bond_length_angstrom": 2.37, "formation_energy_ev_per_atom": -0.044, "static_dielectric_constant": 7.363, "refractive_index": 2.479, "tauc_gap_ev": 1.633, "bulk_modulus_gpa": 9.965, "shear_modulus_gpa": 4.554, "electronic_dielectric_constant": 6.152, "hse06_gap_between_levels_at_gamma_ev": 1.984, "failures": [], "structure_from_the_learned_potential": {"cubic_cell_side_angstrom": 14.571, "positions_angstrom": {"Ge": [[12.695, 3.13, 6.137], [7.059, 9.201, 6.101], [8.688, 1.379, 11.563], [9.722, 6.763, 12.542], [1.705, 9.871, 8.356], [11.084, 5.263, 4.235], [14.32, 1.677, 13.17], [2.895, 7.246, 10.405], [12.742, 4.856, 12.656], [4.535, 3.381, 2.085], [3.134, 3.951, 8.536], [4.042, 10.6, 11.072], [12.46, 3.099, 1.216], [0.375, 1.183, 7.985], [10.951, 0.142, 0.024]], "Se": [[3.407, 8.212, 8.327], [12.284, 5.449, 6.257], [8.045, 9.928, 4.066], [13.931, 6.355, 14.106], [10.167, 10.898, 6.457], [14.068, 8.908, 8.65], [14.469, 2.619, 4.634], [1.375, 6.123, 13.018], [0.763, 7.393, 2.218], [13.487, 8.814, 2.414], [6.326, 11.428, 13.501], [11.489, 6.099, 11.06], [5.325, 3.605, 7.713], [6.161, 6.026, 13.014], [1.548, 0.248, 12.55], [4.131, 12.129, 12.887], [8.835, 1.027, 13.901], [4.987, 10.426, 6.262], [3.351, 1.748, 12.596], [12.881, 4.885, 2.706], [8.309, 8.3, 11.34], [2.955, 5.484, 5.27], [13.765, 10.289, 0.607], [11.447, 9.982, 10.367], [6.472, 6.878, 6.175], [12.513, 0.146, 12.817], [11.468, 1.157, 2.12], [6.988, 6.521, 8.442], [9.42, 10.284, 11.664], [2.705, 13.361, 1.605], [0.387, 0.568, 5.693], [9.223, 5.79, 8.433], [10.889, 7.867, 14.267], [12.061, 13.64, 9.227], [13.466, 8.887, 6.356], [5.312, 6.586, 0.568], [8.579, 6.693, 2.312], [4.73, 1.748, 6.369], [10.354, 12.447, 0.674], [6.595, 2.523, 11.325], [12.198, 12.087, 10.983], [5.427, 0.718, 10.381], [14.45, 13.634, 8.954], [0.153, 2.556, 0.731], [11.136, 3.685, 13.911], [8.74, 9.585, 7.778], [8.601, 13.839, 10.439], [2.005, 11.362, 10.161], [13.747, 12.345, 1.748], [13.242, 2.76, 8.386], [8.535, 14.281, 3.407], [4.73, 0.611, 14.22], [1.534, 4.88, 7.02], [10.357, 12.775, 2.964], [0.606, 7.069, 10.928], [1.705, 10.998, 6.23], [10.788, 1.868, 5.383], [7.097, 0.115, 8.837], [9.435, 3.592, 4.522], [8.922, 8.457, 0.826], [6.449, 12.359, 1.044], [3.964, 8.478, 12.134], [3.863, 0.01, 3.204], [5.613, 12.02, 7.902], [6.376, 2.081, 4.745], [9.399, 3.446, 8.542], [8.24, 4.983, 13.318], [2.384, 1.736, 9.137], [13.926, 11.134, 5.98], [14.202, 3.37, 11.508], [2.679, 8.41, 3.068], [3.456, 5.179, 0.959], [7.597, 13.306, 5.312], [3.832, 5.066, 10.547], [2.678, 7.855, 5.327], [4.954, 11.111, 2.352], [10.349, 2.789, 10.616], [6.243, 9.167, 2.768], [9.997, 7.334, 4.09], [6.017, 2.264, 0.621], [6.023, 4.191, 3.765], [9.475, 13.127, 6.72], [6.081, 10.762, 9.806], [1.101, 12.279, 3.015], [2.823, 2.105, 3.1]]}}, "structure_relaxed_by_dft": {"cubic_cell_side_angstrom": 14.624, "positions_angstrom": {"Ge": [[12.67, 3.103, 6.179], [7.144, 9.226, 6.106], [8.693, 1.396, 11.665], [9.762, 6.81, 12.596], [1.765, 9.857, 8.373], [11.142, 5.269, 4.224], [14.33, 1.713, 13.209], [2.932, 7.25, 10.437], [12.773, 4.895, 12.724], [4.524, 3.383, 2.071], [3.136, 3.958, 8.57], [4.08, 10.59, 11.116], [12.48, 3.105, 1.211], [0.353, 1.178, 8.029], [10.975, 0.165, 0.047]], "Se": [[3.505, 8.219, 8.375], [12.324, 5.435, 6.272], [8.097, 10.002, 4.064], [13.949, 6.446, 14.125], [10.18, 10.957, 6.447], [14.188, 8.879, 8.607], [14.448, 2.582, 4.674], [1.336, 6.179, 13.029], [0.837, 7.48, 2.153], [13.56, 8.806, 2.466], [6.413, 11.62, 13.497], [11.532, 6.133, 11.121], [5.347, 3.595, 7.803], [6.19, 6.117, 13.052], [1.489, 0.27, 12.574], [4.178, 12.18, 12.879], [8.86, 1.07, 14.021], [5.062, 10.437, 6.316], [3.308, 1.75, 12.57], [12.938, 4.885, 2.699], [8.403, 8.355, 11.33], [3.053, 5.43, 5.31], [13.696, 10.35, 0.701], [11.525, 10.049, 10.376], [6.512, 6.906, 6.186], [12.489, 0.215, 12.837], [11.5, 1.164, 2.15], [7.022, 6.626, 8.456], [9.514, 10.338, 11.693], [2.621, 13.469, 1.614], [0.355, 0.552, 5.737], [9.246, 5.803, 8.452], [10.895, 7.917, 14.356], [12.169, 13.698, 9.346], [13.592, 8.944, 6.299], [5.371, 6.581, 0.591], [8.59, 6.69, 2.355], [4.763, 1.814, 6.358], [10.368, 12.514, 0.654], [6.602, 2.521, 11.361], [12.339, 12.103, 11.084], [5.479, 0.699, 10.372], [14.532, 13.629, 8.922], [0.124, 2.565, 0.729], [11.157, 3.695, 13.959], [8.814, 9.597, 7.797], [8.638, 13.88, 10.599], [2.071, 11.389, 10.162], [13.722, 12.393, 1.876], [13.165, 2.628, 8.433], [8.53, 14.342, 3.445], [4.637, 0.599, 14.215], [1.556, 4.814, 6.976], [10.346, 12.842, 2.952], [0.618, 7.07, 10.888], [1.808, 10.995, 6.253], [10.741, 1.868, 5.431], [7.201, 0.09, 8.914], [9.46, 3.633, 4.53], [8.896, 8.45, 0.851], [6.467, 12.471, 1.029], [3.898, 8.495, 12.231], [3.835, 0.045, 3.172], [5.712, 11.993, 7.973], [6.423, 2.15, 4.751], [9.362, 3.459, 8.578], [8.265, 5.029, 13.319], [2.356, 1.757, 9.191], [14.09, 11.193, 6.033], [14.238, 3.422, 11.561], [2.754, 8.427, 3.091], [3.496, 5.188, 0.904], [7.632, 13.379, 5.378], [3.894, 5.079, 10.583], [2.756, 7.823, 5.33], [5.006, 11.19, 2.354], [10.331, 2.802, 10.637], [6.258, 9.225, 2.794], [10.025, 7.338, 4.123], [5.965, 2.192, 0.62], [6.061, 4.241, 3.693], [9.511, 13.181, 6.796], [6.13, 10.689, 9.865], [1.085, 12.34, 3.066], [2.824, 2.184, 3.198]]}}, "run_times": ["melt and quench on a learned NEP in LAMMPS, and an anneal on PET-MAD-S 1.6, 6 runs (100 atoms): 834 to 2,710 s each on 4 vCPUs (AMD EPYC, Intel Xeon).", "r²SCAN+rVV10 relaxation in VASP, 6 runs (100 atoms): 252 to 1,054 s each on 16 vCPUs (AMD EPYC, Intel Xeon).", "r²SCAN response to a field in VASP, 4 runs (100 atoms): 1,170 to 2,705 s each on 16 vCPUs (AMD EPYC, Intel Xeon).", "r²SCAN+rVV10 force constants in VASP, 4 runs (100 atoms): 428 to 719 s each on 16 vCPUs (AMD EPYC, Intel Xeon).", "r²SCAN+rVV10 elastic constants in VASP, 6 runs (100 atoms): 674 to 1,394 s each on 16 vCPUs (AMD EPYC, Intel Xeon).", "HSE06 levels in VASP, 4 runs (100 atoms): 200 to 323 s each on 16 vCPUs (AMD EPYC).", "r²SCAN optical spectrum in VASP, 4 runs (100 atoms): 406 to 716 s each on 16 vCPUs (AMD EPYC, Intel Xeon)."]}